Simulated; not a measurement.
{"material": "Fd-3m Bi₂Ir₂O₇(100) on Fm-3m ScB₁₂(100)", "family": "joints between two conductors", "design": {"substrate": "ScB12", "film": "Bi2Ir2O7", "fit": 1}, "method": "One abrupt interface between two stoichiometric slabs in vacuum, at 0 K, with the film strained to the substrate. Indices are on the axes of each space group's standard setting. Each crystal was relaxed beforehand in r²SCAN+rVV10 in VASP. The learned potential PET-MAD ranked its faces and endings, and with D3 chose the arrangement, and but for magnetic metals and some other magnets set the film's thinning and inner displacements and each slab's far face, which DFT holds as they are. r²SCAN+rVV10 in our DFT code (PAW, 480 eV, dipole correction) relaxed up to 6 Å on each side of the interface, and the same atoms of each slab alone, for up to three pairs of endings. The values are those of the pair with the highest work of separation less the cost of its two cuts, which is the potential's less what the bare slabs gain in DFT.", "check_against_measurements": {"summary": "The works were compared with published values for 30 pairs. The 6 pairs of solid elements, whose values rest on estimated surface energies, were 0.27 J/m² off (root mean square), but the 24 of a metal on a carbide, nitride or boride, mostly measured as liquid drops and then raised by 28% (the median by which the solid metals' calculated surface energies exceed their liquids' measured surface tensions), were 1.3 J/m² too high on average, and their differences hardly beat predicting none (1.15 against 1.26 J/m²). The work functions of 41 faces, nearly all of elements, were 0.31 eV off, and 0.11 eV too low on average. Works between other compounds, and the distance, are unchecked. About a fifth of the library was added after this comparison: most of its magnets, ordered alloys and semimetals, every crystal of over 24 atoms, and those with Pr, Nd or a noble gas.", "properties": {"work of separation": {"bar": "missed, with an error in a change of 1.18 J/m², against a bar of 0.45 and 1.44 for predicting no change", "least_change_taken_as_resolved": "1.45 J/m²"}, "contact potential": {"bar": "missed, with an error in a change of 0.41 eV, against a bar of 0.30 and 0.82 for predicting no change", "least_change_taken_as_resolved": "0.45 eV"}}}, "warnings": ["Nothing tests how far the two crystals would react in time, or whether this interface could be grown. Other faces, endings or oxygen contents can give very different values."], "caution": "Some of these results are doubtful; see the notes after them.", "substrate": {"formula": "ScB12", "space_group": "Fm-3m", "lattice_lengths_A": [7.398, 7.398, 7.398], "face": "(100)", "cells_in_the_ending": 1, "outer_planes_before_relaxing": "B₄, B₄ at 1.2 Å, ScB₄ at 2.4 Å", "on_the_relaxed_bare_face": "each element's outermost atom lies at a depth of 0.0 Å for B and 2.5 Å for Sc", "bare_work_function_eV": 5.06}, "film": {"formula": "Bi2Ir2O7", "space_group": "Fd-3m", "lattice_lengths_A": [10.308, 10.308, 10.308], "face": "(100)", "cells_in_the_ending": 1, "outer_planes_before_relaxing": "BiIr, O at 0.8 Å, O₅ at 1.3 Å, O at 1.7 Å (the cut goes through a plane of Bi₂Ir₂, and leaves it partly filled, with BiIr)", "on_the_relaxed_bare_face": "each element's outermost atom lies at a depth of 0.0 Å for Bi, 0.4 Å for Ir and 0.6 Å for O", "note": "The lattice lengths are the unstrained crystal's, and the bare levels the strained film's.", "bare_work_function_eV": 4.37}, "fit": "1 cell of Bi₂Ir₂O₇(100) on 2 of ScB₁₂(100), with [01-1] along [001], in 54.7 Å² and 133 atoms; the film is strained by +1.5% and +1.5% in the plane and −1.4% along its normal", "values": {"work_of_separation_J_per_m2": 3.47, "shortest_distance_across_A": 1.25, "contact_potential_eV": -0.69}, "standard_errors": {}, "definitions": {"work_of_separation_J_per_m2": "The energy to part the interface into two relaxed slabs, with the film still strained.", "shortest_distance_across_A": "The shortest distance between an atom of the substrate and one of the film.", "contact_potential_eV": "The film's work function less the substrate's, on the bare faces that join."}, "search": ["the learned potential PET-MAD, with D3's dispersion, relaxed 32 placings of 2 pairs of endings, and has a work of separation of 4.00 J/m² for this one", "ScB₁₂ ends, before relaxing and in one cell of its face, in B₄, B₄ at 1.2 Å, ScB₄ at 2.4 Å", "Bi₂Ir₂O₇ ends, before relaxing and in one cell of its face, in BiIr, O at 0.8 Å, O₅ at 1.3 Å, O at 1.7 Å (the cut goes through a plane of Bi₂Ir₂, and leaves it partly filled, with BiIr)"], "other_endings": ["in the same DFT with ScB₁₂ ending in ScB₄, B₄ at 1.3 Å, B₄ at 2.4 Å, which ranks 0.29 J/m² behind: contact potential +0.39 eV and work of separation 3.13 J/m², with a bare work function of 3.99 eV for ScB₁₂ and O–B nearest across (its joined cell's furthest atom, of O, moved 2.19 Å; less sure, for a rearranged joined cell and the start of a reaction or of mixing)"], "bonding": "shortest distance across 1.25 Å (O–B, the film's atom first); contacts within 1.17 times their covalent radii and 0.7 Å of both atoms' shortest: O–B 9.1 per nm² at 1.25–1.38 Å, Ir–B 9.1 per nm² at 2.09–2.51 Å, Bi–B 1.8 per nm² at 2.47 Å", "structure": {"cell_A": [[5.231, 5.231, 0.0], [-5.231, 5.231, 0.0], [0.0, 0.0, 38.4]], "symbols": "Sc B B B B B B B B B B B B Sc B B B B B B B B B B B B Sc B B B B B B B B B B B B Sc B B B B B B B B B B B B Sc B B B B B B B B B B B B Sc B B B B B B B B B B B B Bi Ir O O O O O O O Bi Bi Ir Ir O O O O O O O Bi Bi Ir Ir O O O O O O O Bi Bi Ir Ir O O O O O O O Bi Bi Ir Ir O O O O O O O Bi Ir", "substrate_atoms": 78, "positions_from_the_learned_potential_A": [[-2.55, 7.78, 7.86], [-1.54, 5.52, 7.49], [-3.17, 5.31, 7.74], [-0.08, 3.17, 7.75], [-0.29, 1.54, 7.48], [-4.3, 6.14, 8.69], [-0.91, 9.54, 8.7], [1.0, 4.23, 8.58], [-0.81, 6.04, 8.97], [-3.47, 6.94, 9.99], [-1.71, 8.7, 9.99], [1.75, 3.48, 9.93], [-1.68, 6.91, 10.14], [0.01, 10.45, 11.27], [0.88, 2.65, 11.24], [-0.81, 7.91, 11.28], [-2.68, 6.04, 11.28], [2.58, 4.35, 11.24], [3.5, 3.5, 12.51], [1.73, 1.73, 12.51], [-1.73, 6.96, 12.51], [1.73, 3.5, 12.51], [4.29, 4.33, 13.79], [-4.24, 6.17, 13.92], [-0.99, 6.16, 13.91], [0.94, 4.34, 13.84], [2.64, 2.73, 14.67], [-1.7, 4.82, 15.03], [-3.53, 4.83, 15.04], [-0.22, 3.52, 14.96], [-0.17, 1.78, 14.97], [-4.11, 6.22, 15.95], [4.13, 4.35, 16.1], [1.13, 4.28, 15.86], [-1.12, 6.19, 15.96], [-2.63, 7.01, 16.7], [2.96, 4.54, 18.21], [2.56, 3.58, 16.78], [-2.27, 6.34, 18.08], [-2.55, 2.55, 7.86], [3.7, 5.52, 7.49], [2.06, 5.31, 7.74], [-0.08, 8.4, 7.75], [-0.29, 6.77, 7.48], [0.93, 6.14, 8.69], [-0.91, 4.31, 8.7], [1.0, 9.46, 8.58], [-0.81, 0.81, 8.97], [1.76, 6.94, 9.99], [-1.71, 3.47, 9.99], [-3.48, 3.48, 9.93], [-1.68, 1.68, 10.14], [0.01, 5.22, 11.27], [0.88, 7.88, 11.24], [-0.81, 2.68, 11.28], [2.55, 6.04, 11.28], [-2.65, 4.35, 11.24], [-1.73, 3.5, 12.51], [1.73, 6.96, 12.51], [3.5, 6.96, 12.51], [1.73, 8.73, 12.51], [-0.82, 4.42, 13.6], [0.75, 6.09, 13.6], [-0.77, 0.84, 13.6], [0.8, 9.63, 13.63], [2.65, 7.81, 14.68], [3.45, 5.47, 14.9], [1.68, 5.6, 14.93], [0.19, 8.73, 15.03], [0.23, 6.97, 15.03], [0.63, 5.9, 16.46], [-0.54, 4.56, 16.36], [0.72, 9.62, 16.47], [4.25, 6.16, 16.27], [1.48, 6.07, 18.0], [-2.58, 2.73, 18.49], [1.29, 8.85, 17.94], [3.24, 6.54, 17.71], [-3.85, 4.65, 30.92], [1.86, 5.12, 30.63], [0.56, 3.83, 30.27], [-2.44, 6.04, 30.27], [3.24, 4.17, 29.89], [-2.35, 3.32, 29.85], [0.07, 0.91, 29.85], [0.9, 6.5, 29.89], [0.47, 8.96, 29.19], [1.62, 2.21, 28.84], [-1.05, 4.88, 28.84], [1.71, 7.61, 28.5], [4.35, 4.97, 28.5], [2.99, 6.25, 27.75], [0.34, 3.6, 27.47], [0.41, 0.6, 27.28], [0.45, 6.76, 27.23], [3.5, 3.71, 27.23], [-2.66, 3.67, 27.28], [-2.23, 6.27, 26.82], [1.68, 4.95, 26.13], [-0.87, 2.39, 26.02], [-3.52, 4.97, 26.02], [-0.93, 7.56, 26.02], [0.38, 8.87, 25.22], [2.99, 6.25, 24.76], [-2.24, 4.1, 24.76], [2.99, 3.17, 24.77], [-0.09, 6.25, 24.76], [0.85, 1.02, 24.76], [0.38, 3.64, 24.31], [1.64, 7.51, 23.52], [4.27, 4.91, 23.53], [1.68, 2.33, 23.5], [-0.93, 4.94, 23.48], [-2.21, 6.29, 22.63], [0.3, 8.79, 21.99], [0.31, 5.84, 22.13], [0.37, 1.43, 22.32], [-1.82, 3.6, 22.26], [2.53, 3.6, 22.15], [2.94, 6.17, 21.81], [-3.55, 4.9, 20.96], [-1.08, 7.47, 20.98], [1.64, 4.91, 20.88], [-0.96, 2.24, 21.08], [0.23, 3.62, 20.28], [-2.02, 5.86, 19.19], [2.78, 4.03, 19.48], [-2.32, 2.99, 19.8], [-0.11, 0.8, 20.0], [0.92, 5.92, 19.21], [0.45, 8.94, 19.0], [0.23, 3.05, 18.17], [4.93, 5.42, 18.12]], "relaxed_positions_A": [[-2.55, 7.78, 7.86], [-1.54, 5.52, 7.49], [-3.17, 5.31, 7.74], [-0.08, 3.17, 7.75], [-0.29, 1.54, 7.48], [-4.3, 6.14, 8.69], [-0.91, 9.54, 8.7], [1.0, 4.23, 8.58], [-0.81, 6.04, 8.97], [-3.47, 6.94, 9.99], [-1.71, 8.7, 9.99], [1.75, 3.48, 9.93], [-1.68, 6.91, 10.14], [0.01, 10.45, 11.27], [0.88, 2.65, 11.24], [-0.81, 7.91, 11.28], [-2.68, 6.04, 11.28], [2.58, 4.35, 11.24], [3.5, 3.5, 12.51], [1.73, 1.73, 12.51], [-1.73, 6.96, 12.51], [1.73, 3.5, 12.51], [4.29, 4.33, 13.8], [-4.26, 6.16, 13.88], [-0.98, 6.17, 13.92], [0.94, 4.34, 13.86], [2.63, 2.69, 14.68], [-1.71, 4.83, 15.03], [-3.54, 4.84, 15.03], [-0.24, 3.52, 14.97], [-0.18, 1.77, 14.98], [-4.15, 6.19, 16.05], [4.12, 4.37, 16.14], [1.14, 4.29, 15.85], [-1.13, 6.21, 15.95], [-2.63, 6.99, 16.72], [2.98, 4.58, 18.2], [2.56, 3.58, 16.79], [-2.32, 6.39, 18.13], [-2.55, 2.55, 7.86], [3.7, 5.52, 7.49], [2.06, 5.31, 7.74], [-0.08, 8.4, 7.75], [-0.29, 6.77, 7.48], [0.93, 6.14, 8.69], [-0.91, 4.31, 8.7], [1.0, 9.46, 8.58], [-0.81, 0.81, 8.97], [1.76, 6.94, 9.99], [-1.71, 3.47, 9.99], [-3.48, 3.48, 9.93], [-1.68, 1.68, 10.14], [0.01, 5.22, 11.27], [0.88, 7.88, 11.24], [-0.81, 2.68, 11.28], [2.55, 6.04, 11.28], [-2.65, 4.35, 11.24], [-1.73, 3.5, 12.51], [1.73, 6.96, 12.51], [3.5, 6.96, 12.51], [1.73, 8.73, 12.51], [-0.83, 4.41, 13.6], [0.76, 6.11, 13.6], [-0.8, 0.85, 13.6], [0.82, 9.61, 13.63], [2.64, 7.82, 14.66], [3.46, 5.5, 14.94], [1.67, 5.63, 14.95], [0.2, 8.74, 15.05], [0.24, 6.98, 15.05], [0.63, 5.91, 16.49], [-0.55, 4.58, 16.37], [0.74, 9.61, 16.47], [4.23, 6.2, 16.29], [1.51, 6.09, 18.02], [-2.54, 2.68, 18.53], [1.35, 8.79, 17.92], [3.26, 6.54, 17.71], [-3.8, 4.66, 30.92], [1.91, 5.13, 30.63], [0.62, 3.84, 30.28], [-2.39, 6.05, 30.27], [3.3, 4.18, 29.9], [-2.3, 3.33, 29.85], [0.12, 0.92, 29.85], [0.95, 6.51, 29.89], [0.53, 8.97, 29.2], [1.68, 2.22, 28.84], [-1.0, 4.89, 28.85], [1.76, 7.62, 28.5], [4.41, 4.98, 28.5], [3.04, 6.26, 27.76], [0.4, 3.61, 27.47], [0.46, 0.61, 27.28], [0.5, 6.77, 27.23], [3.55, 3.72, 27.23], [-2.61, 3.67, 27.28], [-2.18, 6.27, 26.83], [1.74, 4.96, 26.13], [-0.82, 2.4, 26.03], [-3.47, 4.98, 26.02], [-0.88, 7.57, 26.03], [0.43, 8.88, 25.22], [3.05, 6.26, 24.77], [-2.19, 4.11, 24.76], [3.04, 3.18, 24.77], [-0.04, 6.26, 24.77], [0.9, 1.03, 24.77], [0.43, 3.65, 24.31], [1.7, 7.55, 23.53], [4.32, 4.93, 23.52], [1.73, 2.34, 23.52], [-0.87, 4.95, 23.5], [-2.15, 6.31, 22.65], [0.36, 8.81, 22.03], [0.37, 5.85, 22.14], [0.43, 1.43, 22.32], [-1.78, 3.63, 22.28], [2.59, 3.62, 22.18], [3.02, 6.2, 21.82], [-3.52, 4.94, 20.95], [-1.01, 7.47, 21.0], [1.71, 4.95, 20.91], [-0.9, 2.27, 21.11], [0.3, 3.65, 20.32], [-2.04, 5.93, 19.25], [2.86, 4.1, 19.48], [-2.28, 3.02, 19.82], [-0.09, 0.82, 20.0], [0.95, 5.97, 19.25], [0.5, 8.99, 18.96], [0.24, 3.13, 18.21], [5.03, 5.48, 18.09]], "largest_force_eV_per_A": 0.079}, "notes_on_the_results": {"warnings": ["ScB₁₂ has few states at its Fermi level, which its faces, strain or doping can therefore move, and it's calculated without spin–orbit coupling.", "The joined cell has rearranged, moving an atom of B in ScB₁₂ by 1.6 Å and an atom of Bi in Bi₂Ir₂O₇ by 2.1 Å, and another search could end elsewhere.", "The crystals have begun to react or mix, and the values include that. These atoms have lost at least half of their shortest bonds to their own crystal, and are bonded to the other: 1 B of ScB₁₂ (from B to O), 1 O of Bi₂Ir₂O₇ (from Ir to B) and 1 Bi of Bi₂Ir₂O₇ (from O to B).", "In the joined cell, through much of the slab of ScB₁₂, some distances between neighbours have changed by about 0.3 Å beyond any strain, so it may no longer have the structure that is named."]}, "run_times": ["structure search with the learned potential PET-MAD and D3 (133 atoms): 408 s on 16 vCPUs (AMD EPYC).", "r²SCAN+rVV10 relaxation of a slab in our DFT code, 5 runs (55 to 133 atoms): 67 to 504 s each on 16 vCPUs (Intel Xeon).", "r²SCAN+rVV10 single point of a slab in our DFT code, 2 runs (133 atoms): 240 to 362 s each on 60 vCPUs (Intel Xeon).", "r²SCAN+rVV10 single point of a slab in our DFT code, 3 runs (55 to 78 atoms): 110 to 216 s each on 16 vCPUs (Intel Xeon)."]}